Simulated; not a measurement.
{"fragment": "CHCO", "formula": "C2HO", "face": "RuAl(110)", "about": "Part of a network of reactions for the thermal atomic layer deposition of RuAl on itself. The slab was cut from the crystal at rev-vdW-DF2's lattice (a = 2.993 Å), and is 6.3 Å thick, with its lowest 50% of atoms held and Al and Ru outermost. In rev-vdW-DF2 its surface energy is 42% above that of the lowest face that was tried, (100), at chemical potentials midway between those of the film's equilibria with its two neighbouring solids. In rev-vdW-DF2's tests of this slab with Cl, CO and an adatom, a finer k-mesh than the energies' moved an energy of adsorption by up to 0.007 eV (0.4%), a wider cell (where the site was the same) by 0.01 eV (0.6%), and more held layers by 0.05 eV (2.7%), where the percentages are of those energies' mean size. The clean slab has no moment in rev-vdW-DF2, but r²SCAN+rVV10 has a magnetic state that is 1 meV an atom lower, which isn't used.", "method": "Plane-wave PAW DFT. rev-vdW-DF2 made the structures and vibrations, from starts that learned potentials proposed, and r²SCAN+rVV10, optB88-vdW and RPBE are single points on those structures. optB88-vdW is close kin to rev-vdW-DF2, so their agreement shows little, and RPBE has no dispersion, so it binds large fragments too weakly. A star marks what is adsorbed. Each fragment is alone in its cell on a clean face, where a film that grows is crowded and rough. Energies are electronic, with no zero-point energy unless they say so. The slab is Al32Ru32, with its lowest 32 atoms held, in a cell of 1.01 nm² by 22.5 Å, with a dipole correction. Its k-mesh is 2×2 shifted for structures and 3×3 for energies, which are extrapolated from a Gaussian smearing of 0.2 eV. Each energy had a search for lower electronic states. rev-vdW-DF2's also tested for a magnet, and the other methods have spin only where it found one. Free molecules and solids were relaxed in rev-vdW-DF2 too, in cells and meshes of their own, and each method has one cutoff for them and the slab. Atoms count as bonded within 1.22 times the sum of their covalent radii plus 0.1 Å, and hollows of different stacking aren't told apart. Wavenumbers are with the slab held still, so by the reduced mass the stretch of a bond to one of its atoms is too low, by up to about half where that atom is much the lighter.", "search": "The learned potential PET-MAD relaxed 112 starts, which were made by docking it at random sites. It then tried 64 changes to the lowest. Another learned potential relaxed 144 more starts. DFT relaxed 3 of the proposed structures.", "known_errors": ["Against 9 binding energies of H, O and small molecules on Ru, Rh and Ir, derived from measurements, the mean absolute error was 0.33 eV (29% of the mean size) in rev-vdW-DF2, 0.49 (43%) in r²SCAN+rVV10, 0.33 (29%) in optB88-vdW and 0.29 (25%) in RPBE. In rev-vdW-DF2, all of them were too strong. RPBE's error is mostly that of NH₃ and two alkanes, which it binds too weakly or not at all. In rev-vdW-DF2, 7 differences between them of over 0.2 eV (0.61 on average) were 25% off, and 100% had the right sign. So rev-vdW-DF2 missed our pass mark (0.2 eV and 25%, with differences under 50% off and 85% right in sign). Trends between faces are barely tested. No measured case had a halogen, a precursor or a large ligand, or was on Mo or a compound.", "A random 75 early fragments were searched again, about three times as hard and from another seed. In rev-vdW-DF2 that found a state over 0.1 eV lower (3% of a mean formation energy) in 6 of them, by at most 0.8 eV. The larger ones among them had had about 50 to 65 starts on PET-MAD, where later ones have 112."], "formation_energy_eV": {"reaction": "2 CH4(g) + H2O(g) → CHCO* + 4.5 H2(g)", "rev-vdW-DF2": 2.34, "r²SCAN+rVV10": 2.56, "optB88-vdW": 2.35, "RPBE": 3.32, "range": "0.98 eV, 37% of their mean size (0.22 eV without RPBE)", "signs": "agree"}, "in_rev-vdW-DF2": {"bonded": "C to 1 Al and 2 Ru (×2); O to 1 Al", "bonds_to_the_slab_Å": {"C1–Al(s)": [2.1], "C1–Ru(s)": [2.22, 2.22], "C3–Ru(s)": [2.09, 2.09], "C3–Al(s)": [2.12], "O4–Al(s)": [1.96]}, "own_bonds_Å": {"C1–H2": 1.1, "C1–C3": 1.39, "C3–O4": 1.3}, "bader_charge_e": -1.53, "bader_charges_e": {"C1": -0.67, "H2": 0.1, "C3": 0.23, "O4": -1.18}, "work_function_eV": {"clean": 4.91, "with_it": 4.98}, "d_band_centre_of_the_bonded_atoms_when_clean_eV": -0.83, "largest_move_of_a_slab_atom_Å": 0.23, "poses_and_their_eV_above_it_on_the_structures_mesh": [["C to 1 Al and 2 Ru (×2); O to 1 Al", 0.0], ["C to 1 Al and 2 Ru; C to 1 Ru", 0.14]], "structure_Å": "C1 0.00 0.00 1.49; H2 -0.45 0.31 2.44; C3 1.13 -0.80 1.35; O4 2.06 -1.46 1.98; Al(s) -1.18 0.84 -0.02; Ru(s) 1.47 0.80 0.04; Ru(s) -0.26 -1.66 0.04; Al(s) 2.53 -1.79 0.10"}, "run_times": ["a search for a fragment's poses with the learned potential PET-MAD (68 atoms): 364 s on 16 vCPUs (Intel Xeon).", "relaxations with a learned potential, and not DFT (68 atoms): 21 s on one shared H100.", "rev-vdW-DF2 relaxation of a slab, 4 runs (64 to 68 atoms): 22 to 123 s each on 16 vCPUs (AMD EPYC, Intel Xeon).", "rev-vdW-DF2 single point on a slab, with a search for lower electronic states, 3 runs (64 to 68 atoms): 40 to 566 s each on 16 vCPUs (Intel Xeon).", "r²SCAN+rVV10 single point on a slab, with a search for lower electronic states, 2 runs (64 to 68 atoms): 60 to 360 s each on 16 vCPUs (AMD EPYC, Intel Xeon).", "optB88-vdW single point on a slab, with a search for lower electronic states, 2 runs (64 to 68 atoms): 61 to 74 s each on 16 vCPUs (Intel Xeon).", "RPBE single point on a slab, with a search for lower electronic states, 2 runs (64 to 68 atoms): 22 to 31 s each on 16 vCPUs (Intel Xeon).", "rev-vdW-DF2 force constants of an adsorbate by finite differences in the DFT code (68 atoms): 476 s on 16 vCPUs (Intel Xeon)."]}